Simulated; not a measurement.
{"formula": "Ag2BiSbS4", "space_group": "Imma", "property": "point defect", "of": {"defect": "Bi vacancy"}, "method": {"name": "r²SCAN supercell at one k-point, searched from several starting structures in PBEsol, corrected for its size, and set against HSE06's band edges", "program": "VASP 6.6.1, with our DFT code for the band edges and the permittivity, and pydefect 0.10.1 for the correction"}, "notes": ["Charges from +3 to −3 were calculated, in a supercell of 64 atoms whose images lie 11.2 Å apart. There, at one mean-value k-point, away from Γ, VASP relaxed 33 defect structures with PBEsol, and then, with r²SCAN, the best at each charge that the defect held. A relaxation stops, often at its first step in the second functional, once it is predicted to gain under 4 meV more in the first or 8 meV in the second, and that gain is counted. One that runs out of steps may have up to 50 meV left. The size correction (after Kumagai and Oba) uses a static permittivity taken as 85 to over 200 by axis. In our DFT code's perturbation theory with r²SCAN a polar vibration is imaginary, at 45i cm⁻¹, so the crystal has no static permittivity of its own, and that vibration is taken as real and very soft.", "At a charge of −1 or above, the vacancy's holes can bond the anions around it in many ways. So further starting structures brought those anions together, or moved one towards the empty site. The most promising new structures, if any, were also relaxed in r²SCAN, and count where it finds them clearly lower. A still lower one isn't ruled out.", "Only the nearest neighbours are listed, so longer bonds may be left out.", "The remaining notes are on the crystal's structure and ground state.", "r²SCAN puts Cu's and Ag's filled d levels too high, so such a compound's gap is typically 0.6 to 1.1 eV too narrow, and can close.", "With spin–orbit coupling a gap in r²SCAN is usually too narrow, so it needn't be nearer the real one than the gap without."], "caution": "Some of these results are doubtful; see the notes after them.", "structure": {"cell": {"a": 7.874, "b": 7.937, "c": 11.179}, "sites": [["Ag", "4a", 0, 0, 0], ["Ag", "4c", 0.25, 0.25, 0.25], ["Bi", "4b", 0, 0, 0.5], ["Sb", "4d", 0.25, 0.25, 0.75], ["S", "8h", 0, 0.002, 0.7528], ["S", "8i", 0.2445, 0.25, 0.999]], "relaxed_in": "r²SCAN", "starting_structure": "a calculated one from the Alexandria database"}, "values": {"host_band_gap_eV": 1.01, "stable_charges": [0, -1, -2, -3], "transition_levels": [{"charges": "0/-1", "above_valence_band_eV": 0.0, "below_conduction_band_eV": 1.01, "kind": "shallow acceptor"}, {"charges": "-1/-2", "above_valence_band_eV": 0.0, "below_conduction_band_eV": 1.01, "kind": "shallow acceptor"}, {"charges": "-2/-3", "above_valence_band_eV": 0.01, "below_conduction_band_eV": 1.0, "kind": "shallow acceptor"}], "formation_energy_with_fermi_level_at_valence_band_top_eV": {"+1": 0.97, "0": 0.41, "-1": 0.41, "-2": 0.42, "-3": 0.42}, "formation_energy_with_fermi_level_in_mid_gap_eV": -1.09, "growth_for_these_energies": {"favours_the_defect": "most", "chemical_potentials_from_elements_at_0_K_eV": {"Bi": -1.07}, "in_equilibrium_with": ["the phases into which the crystal would decompose, in its place", "elemental S", "solid AgBi₃S₅ from the Materials Project", "solid AgSbS₂ from the Materials Project", "solid Ag₃SbS₃ from the Materials Project"]}, "opposite_growth": {"chemical_potentials_from_elements_at_0_K_eV": {"Bi": -0.36}, "in_equilibrium_with": ["the phases into which the crystal would decompose, in its place", "elemental Ag", "solid AgBi₃S₅ from the Materials Project", "solid AgSbS₂ from the Materials Project", "solid Ag₃SbS₃ from the Materials Project"], "adds_to_formation_energy_eV": 0.71}}, "ground_state": {"method": "r²SCAN", "program": "our DFT code", "energy_above_hull_meV_per_atom": 46, "magnetic_order": "none"}, "notes_on_the_results": {"notes": ["By its imaginary polar vibration the perfect crystal would distort at 0 K, and these numbers are for the undistorted form.", "Aligned by the mean electrostatic potential, HSE06's valence-band top lies 0.30 eV below r²SCAN's, and its conduction-band bottom 0.05 eV above r²SCAN's, whose gap is 0.65 eV with the supercell's settings. These values leave out spin–orbit coupling, which narrows the ground state's gap by 0.21 eV. Unless it is said below, a deep level stays put while those edges move, so its depth changes by that edge's shift.", "The level (0/−1) is shallow: no deeper state of its hole was found by a search that began in PBEsol, and a hydrogen-like model with a calculated band mass of 0.39 free-electron masses binds it by under 0.01 eV. The level (−1/−2) is shallow: no deeper state of its hole was found by a search that began in PBEsol, and a hydrogen-like model with a calculated band mass of 0.39 free-electron masses binds it by under 0.01 eV. The level (−2/−3) is shallow: no deeper state of its hole was found by a search that began in PBEsol, and a hydrogen-like model with a calculated band mass of 0.39 free-electron masses binds it by under 0.01 eV. No positive state was found to be stable in the gap (though the crossing (+1/−3) lies only 0.14 eV inside the valence band).", "At a charge of −3, one Ag atom nearby moves 2.0 Å, and then has 4 S at 2.44 to 2.80 Å and 2 Ag at 2.85 to 2.93 Å.", "At a charge of +1 it or the atoms near it can rearrange, but the best such structure that was found misses being stable by 0.56 eV where it comes nearest: one S atom nearby moves 2.6 Å, into the empty site, and then has 2 S at 2.10 Å.", "These energies put the crystal 46 meV per atom above its competing phases of other formulas, so it is taken as level with them, which narrows the chemical potentials' range or fixes them.", "With the Fermi level less than 0.87 eV below the conduction-band bottom its energy is below zero, so it would form until it had pushed the Fermi level back."], "on_the_method": {"known_error": "This sort of defect wasn't checked systematically, but donors' levels deeper than 0.1 eV were 0.4 eV from measured ones on average, and anion vacancies' 0.6 eV; formation energies were 0.5 eV off for Schottky and Frenkel pairs, nearly all in halides, and a like calculation of neutral oxygen vacancies was 0.8 eV off."}}, "run_times": {"this_property": ["Our DFT code, r²SCAN single point (16 atoms, 3×3×3 k-mesh): 14 s on 4 vCPUs (Intel Xeon).", "Our DFT code, HSE06 single point with band energies (16 atoms, 48 k-points, bands at 8 k-points): 2.1 min on 16 vCPUs (AMD EPYC).", "Our DFT code, HSE06 single point (16 atoms, 48 k-points): 65 s on 16 vCPUs (AMD EPYC).", "Our DFT code, r²SCAN single point with band energies (16 atoms, 4×4×4 k-mesh, bands at 4 k-points): 18 s on 4 vCPUs (Intel Xeon).", "Our DFT code, r²SCAN DFPT Γ-point phonons, permittivity and Born charges with their ground state (16 atoms, 48 k-points, 5×5×5 k-mesh for the density and further k-points of its own for the field's response): 3.7 min on 16 vCPUs (Intel Xeon).", "pydefect, finite-size charge corrections, 37 runs: 2 to 4 s each on 4 vCPUs, summing to 88 s.", "Its runs, timed or not, include those on the perfect crystal, and any on an element, but not those behind its hull of competing phases."]}}